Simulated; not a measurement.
{"formula": "Ba2EuSbO6", "space_group": "Fm-3m", "property": "the electronic and static permittivities, Born charges and optical vibrations at Γ", "method": {"name": "the dielectric response, starting from the crystal as relaxed in r²SCAN+D4", "program": "our DFT code", "run_in": "r²SCAN+D4, with HSE06's ε∞", "as_run": ["Our DFT code calculated the vibrations at Γ and the Born charges in r²SCAN+D4, from the forces and the Berry phases with atoms moved, for the relaxed crystal, in its magnetic order and averaged over that order's domains. Perturbation theory here doesn't take that functional with spin, so the electronic permittivity is HSE06's, on the same structure. In our tests HSE06's electronic permittivity was 5% below the measured one in MnO, but about two fifths above it in EuS."], "by_quantity": ["birefringence: HSE06, on the structure from r²SCAN+D4, of the electrons alone, at long wavelengths; in size", "electronic permittivity: HSE06, on the structure from r²SCAN+D4", "refractive index: HSE06, on the structure from r²SCAN+D4, of the electrons alone, at long wavelengths"], "in_general": "Perturbation theory gives the electronic permittivity and, except in most magnets, the Born charges. Where it can't take the ground state's functional, another stands in. Harmonic vibrations give the ions' part. Against measurements, r²SCAN's electronic permittivity was typically 5% off (HSE06's 2%), at worst 31% high or 66% low, and the top frequency 3%. Across 120 crystals, r²SCAN's static permittivity was typically 4% off below 20, and 21% above. Our DFT code gives the electrons' response and force constants. A repeat uses VASP. Our own scripts take slopes where runs give only forces or Berry phases, impose symmetry and sum rules, find the modes, and apply Gonze and Lee's formulas."}, "caution": "Some of these results are doubtful; see the notes after them.", "values": {"electronic_permittivity": "3.88 (in HSE06, on the structure from r²SCAN+D4)", "static_permittivity": null, "refractive_index": "1.971 (in HSE06, on the structure from r²SCAN+D4)", "birefringence": "0 (in HSE06, on the structure from r²SCAN+D4)", "lowest_optical_vibration_at_Γ_in_cm⁻¹": "-74 (in r²SCAN+D4)", "highest_vibration_at_Γ_without_the_longitudinal_shift_in_cm⁻¹": "754 (in r²SCAN+D4)", "highest_vibration_at_Γ_with_the_longitudinal_shift_in_cm⁻¹": 754}, "structure": {"cell": {"a": 8.496}, "sites": [["Ba", "8c", 0.25, 0.25, 0.25], ["Eu", "4a", 0, 0, 0], ["Sb", "4b", 0.5, 0.5, 0.5], ["O", "24e", 0.2661, 0, 0]], "relaxed_in": "r²SCAN+D4", "starting_structure": "a measured one from the Crystallography Open Database"}, "notes_on_the_results": {"notes": ["Our DFT code calculated the vibrations at Γ and the Born charges in r²SCAN+D4, from the forces and the Berry phases with atoms moved, for the relaxed crystal, in its magnetic order and averaged over that order's domains. Perturbation theory here doesn't take that functional with spin, so the electronic permittivity is HSE06's, on the same structure. In our tests HSE06's electronic permittivity was 5% below the measured one in MnO, but about two fifths above it in EuS.", "Electronic permittivity ε∞, with the ions held: 3.88. Well below the gap and above the vibrations, the mean gives a refractive index of 1.971.", "Born charges in e, as means over directions: Ba +2.72, Eu +4.19, Sb +5.22, O −2.48 (principal values −3.51, −1.96 and −1.96).", "The static permittivity is too unsure to count as a result. A vibration at Γ is imaginary, at 74i cm⁻¹, so in r²SCAN+D4 the crystal would distort, unless zero-point motion or heat holds it. The ions' response holds only at a minimum. Moving the atoms along the vibration at 74i cm⁻¹ would lower the space group to I4/m, R-3 or C2/m, or further, depending on how its components are combined. As calculated, the static permittivity would be 25.0.", "Optical vibrations at Γ, without the longitudinal shift, in cm⁻¹: 74i (×3), 95 (×3), 98* (×3), 188* (×3), 221 (×3), 317* (×3), 363 (×3), 523 (×2), 614* (×3), 754. Those marked * are infrared-active. The lowest one's kinetic energy is 100% O, and the highest one's 100% O. With the field that a long polar wave brings, the polar vibrations reach 723 cm⁻¹ at most, so the highest frequency is still the 754 of one that isn't polar.", "For comparison, the crystal was relaxed again and calculated wholly in PBEsol, with a U of 8.8 eV on Eu, without dispersion forces. Its volume there is 0.4% smaller. That gives a mean electronic permittivity of 4.42 and no firm static one, with the lowest vibration at 98i cm⁻¹."], "on_the_method": {"caveats": ["The static permittivity is too unsure to count as a result. A vibration at Γ is imaginary, at 74i cm⁻¹, so in r²SCAN+D4 the crystal would distort, unless zero-point motion or heat holds it."]}}, "run_times": {"this_calculation": ["Our DFT code, r²SCAN+D4 finite-difference Γ-point phonons with their ground state (10 atoms, 7×7×7 k-mesh, spin-polarised): 5.3 min on 16 vCPUs (AMD EPYC).", "Our DFT code, r²SCAN+D4 single point with Berry-phase polarisation (10 atoms, 7×7×7 k-mesh, spin-polarised): 41 s on 4 vCPUs (AMD EPYC).", "Our DFT code, r²SCAN+D4 single point with Berry-phase polarisation, 8 runs (10 atoms, 7×7×7 k-mesh, spin-polarised): 41 s to 2.1 min each on 16 vCPUs (AMD EPYC), summing to 9.7 min.", "Our DFT code, HSE06 single point (10 atoms, 4×4×4 k-mesh, spin-polarised): 19 s on 16 vCPUs (AMD EPYC).", "Our DFT code, HSE06 DFPT permittivity and Born charges with their ground state (10 atoms, 4×4×4 k-mesh, spin-polarised): 2.1 min on 32 vCPUs (AMD EPYC).", "Our DFT code, PBEsol+U single point, 4 runs (10 atoms, spin-polarised): from 3 s (50 k-points, light settings) to 7 s (4×4×4 k-mesh) on 4 vCPUs (AMD EPYC), summing to 19 s.", "Our DFT code, PBEsol+U search for the lowest filling of the orbitals, 2 runs (10 atoms, 16 k-points, spin-polarised, light settings): 2 to 12 s each on 4 vCPUs (AMD EPYC).", "Our DFT code, PBEsol+U relaxation (10 atoms, 4×4×4 k-mesh, spin-polarised, 6 steps): 11 s on 4 vCPUs (AMD EPYC).", "Our DFT code, PBEsol+U relaxation (10 atoms, 7×7×7 k-mesh, spin-polarised, 2 steps): 7 s on 16 vCPUs (AMD EPYC).", "Our DFT code, PBEsol+U single point with band energies, 2 runs (10 atoms, 7×7×7 k-mesh, spin-polarised): 10 s (bands at 20 k-points) and 15 s (bands at 61 k-points) on 4 vCPUs (AMD EPYC).", "Our DFT code, PBEsol+U DFPT Γ-point phonons, permittivity and Born charges with their ground state (10 atoms, 4×4×4 k-mesh, 4×4×4 k-mesh for the field's response in a reduced basis, spin-polarised): 86 s on 16 vCPUs (AMD EPYC).", "Together these used 5.7 vCPU-hours."]}}